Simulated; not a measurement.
{"formula": "C16H12Cl2OS", "space_group": "P2_1", "property": "relaxed structure and formation energy", "method": {"name": "r²SCAN+rVV10", "program": "dft", "known_error": "On molecular and organic crystals with hydrogen in our tests, none with a Hubbard U, it put 14 formation energies 0.1 eV per atom below their measured enthalpies, and made volumes 5% too small, on average. Its competing phases and elements may have used any of our builds. Put on one zero, their energies agreed within 0.13 meV per atom in nine of ten, but about one magnetic run in fifty ended in another state."}, "notes": ["The hull is built from a list of measured and predicted phases of these elements, in the same method. Most of those were relaxed by a learned potential and then loosely by DFT, which in a few left the potential's cell as it was.", "The formation energy leaves out zero-point energy, which matters with so much hydrogen.", "The cohesive energy is relative to free atoms, and not to free molecules.", "An organic compound can lie far above the hull and still keep, since its bonds change only over high barriers.", "The groups are judged by their atoms' distances, and leave out bonds to metals.", "A label such as C1 counts that element's sites, in the structure's order.", "The formation energy is relative to graphite, H₂ molecules, O₂ molecules, orthorhombic S₈ and Cl₂ molecules.", "Our list of phases has no other structure of this formula, so none was compared."], "caution": "Some of these results are doubtful; see the notes after them.", "values": {"formation_energy_eV_per_atom": -0.067, "energy_above_hull_meV_per_atom": 204, "cohesive_energy_eV_per_atom": 5.06, "band_gap_eV": 1.58, "gap_is_direct": false, "least_direct_gap_eV": 1.72, "density_g_per_cm3": 1.58, "volume_Å3_per_atom": 10.59, "magnetic_order": "none", "covalent_groups_of_non_metals_per_formula_unit": {"C16H12Cl2OS": 1}, "dimensions_of_bonding": 0, "is_polar": true, "nearest_neighbours_Å": {"C–H": 1.08, "C–O": 1.23, "C–C": 1.35, "C–Cl": 1.74, "C–S": 1.74}, "neighbours": {"C1, C2, C6, C7, C8, C9, C11, C13 and C15": "1 H at 1.08 to 1.09 Å and 2 C at 1.35 to 1.45 Å (C–C–C 119 to 128°)", "C3": "2 C at 1.40 and 1.41 Å (119° apart) and 1 S at 1.74 Å", "C4": "3 H at 1.09 Å and 1 S at 1.80 Å", "C5 and C12": "3 C at 1.40 to 1.50 Å", "C10": "1 O at 1.23 Å and 2 C at 1.45 and 1.50 Å", "C14 and C16": "2 C at 1.39 to 1.40 Å (121 to 122° apart) and 1 Cl at 1.74 Å", "H1, H2, H3, H4, H5, H6, H7, H8, H9, H10, H11 and H12": "1 C at 1.08 to 1.09 Å", "O": "1 C at 1.23 Å", "S": "2 C at 1.74 and 1.80 Å (104° apart)", "Cl1 and Cl2": "1 C at 1.74 Å"}, "lowest_mixture_of_other_formulas": [{"formula": "C", "share_of_atoms": 0.438}, {"formula": "CH4", "space_group": "I-43m", "share_of_atoms": 0.312, "formation_energy_eV_per_atom": -0.258, "structure_is_from": "the Materials Project"}, {"formula": "(H3O)Cl", "space_group": "R3m", "share_of_atoms": 0.156, "formation_energy_eV_per_atom": -0.969, "structure_is_from": "the Materials Project"}, {"formula": "HCl", "space_group": "Cmc2_1", "share_of_atoms": 0.062, "formation_energy_eV_per_atom": -0.632, "structure_is_from": "the Materials Project"}, {"formula": "S", "share_of_atoms": 0.031}], "energy_above_that_mixture_meV_per_atom": 204}, "structure": {"cell": {"a": 12.859, "b": 3.798, "c": 13.993, "beta": 97.34}, "sites": [["C", "2a", 0.0055, 0, 0.2979], ["C", "2a", 0.0468, 0.0316, 0.3937], ["C", "2a", 0.0648, 0.8349, 0.2337], ["C", "2a", 0.1117, 0.4099, 0.9015], ["C", "2a", 0.1461, 0.8991, 0.4296], ["C", "2a", 0.1655, 0.7065, 0.268], ["C", "2a", 0.1815, 0.9323, 0.5308], ["C", "2a", 0.2051, 0.7363, 0.3637], ["C", "2a", 0.2678, 0.7879, 0.5815], ["C", "2a", 0.2886, 0.8454, 0.6849], ["C", "2a", 0.3845, 0.5797, 0.8306], ["C", "2a", 0.39, 0.7213, 0.7392], ["C", "2a", 0.4203, 0.1439, 0.2321], ["C", "2a", 0.4303, 0.001, 0.1425], ["C", "2a", 0.4723, 0.4648, 0.8895], ["C", "2a", 0.4894, 0.7502, 0.7095], ["H", "2a", 0.0011, 0.1623, 0.4432], ["H", "2a", 0.0716, 0.6065, 0.7259], ["H", "2a", 0.1177, 0.6933, 0.8912], ["H", "2a", 0.1323, 0.0903, 0.5721], ["H", "2a", 0.1426, 0.3422, 0.9754], ["H", "2a", 0.1542, 0.2673, 0.8511], ["H", "2a", 0.2109, 0.578, 0.2178], ["H", "2a", 0.2824, 0.6322, 0.3883], ["H", "2a", 0.3217, 0.6253, 0.5475], ["H", "2a", 0.308, 0.5594, 0.8544], ["H", "2a", 0.3441, 0.1716, 0.2564], ["H", "2a", 0.4655, 0.3503, 0.9592], ["O", "2a", 0.2244, -0.0174, 0.7317], ["S", "2a", 0.0231, 0.7727, 0.1116], ["Cl", "2a", 0.3183, 0.8725, 0.0681], ["Cl", "2a", 0.493, 0.4422, 0.4]], "relaxed_in": "r²SCAN+rVV10", "before_relaxation": {"source": "a measured one from the Crystallography Open Database", "space_group": "P2_1", "cell": {"a": 12.957, "b": 3.892, "c": 14.135, "beta": 97.74}, "sites": [["C", "2a", 0.0067, 0, 0.2966], ["C", "2a", 0.0475, 0.0367, 0.3923], ["C", "2a", 0.0648, 0.835, 0.2346], ["C", "2a", 0.1098, 0.4079, 0.9032], ["C", "2a", 0.1456, 0.9069, 0.4286], ["C", "2a", 0.1646, 0.7079, 0.2694], ["C", "2a", 0.1821, 0.9457, 0.5304], ["C", "2a", 0.2039, 0.7431, 0.365], ["C", "2a", 0.2666, 0.8022, 0.5806], ["C", "2a", 0.2895, 0.8664, 0.684], ["C", "2a", 0.385, 0.6024, 0.8289], ["C", "2a", 0.3907, 0.7416, 0.7386], ["C", "2a", 0.4213, 0.1598, 0.2332], ["C", "2a", 0.4312, 0.0179, 0.1449], ["C", "2a", 0.4728, 0.4848, 0.8869], ["C", "2a", 0.4886, 0.7674, 0.7092], ["H", "2a", 0.0076, 0.1528, 0.4342], ["H", "2a", 0.0605, 0.5876, 0.7261], ["H", "2a", 0.1125, 0.6558, 0.8917], ["H", "2a", 0.1413, 0.0891, 0.5652], ["H", "2a", 0.1418, 0.3576, 0.9686], ["H", "2a", 0.1478, 0.2866, 0.8579], ["H", "2a", 0.2051, 0.5974, 0.2272], ["H", "2a", 0.2711, 0.6553, 0.3877], ["H", "2a", 0.3113, 0.66, 0.5496], ["H", "2a", 0.3192, 0.5879, 0.8512], ["H", "2a", 0.3549, 0.1832, 0.2539], ["H", "2a", 0.4672, 0.3836, 0.9471], ["O", "2a", 0.227, 0.0083, 0.729], ["S", "2a", 0.0239, 0.7677, 0.1124], ["Cl", "2a", 0.3195, 0.8849, 0.0717], ["Cl", "2a", 0.4946, 0.4576, 0.3993]]}}, "measured": ["Measured at 103 K: a = 12.957 Å, b = 3.892 Å, c = 14.135 Å and β = 97.74° (Acta Crystallographica E, 2007; COD 2211850). The relaxed volume is 4.0% smaller. In the measured cell, the relaxed fractional coordinates put every atom but H within 0.08 Å of its measured place, and every H within 0.21 Å. A measured place of H is often rough, above all where it was found with X-rays, which hardly see H and put it too near the atom that it is bonded to."], "notes_on_the_results": {"notes": ["DFT reaches this structure both by itself and after a learned potential has taken the relaxation's first steps. No distortion of lower symmetry was looked for, except any that an order of spins or orbitals brings, so the crystal may be unstable against one.", "The strongest bonds, judged by their lengths, form separate C₁₆H₁₂OSCl₂ groups, and the shortest contact between those is H–H at 2.26 Å. Between atoms other than H it is C–O at 3.25 Å.", "No moments survive from a start with parallel spins.", "The band gap is indirect, from the zone-boundary point k = (0.5, 0, −0.5) to the zone-boundary point k = (0, 0.5, 0.5). The least direct gap lies at the zone-boundary point k = (0, 0, 0.5). Here k is in the reciprocal axes of the conventional cell.", "In our tests on crystals of molecules, so narrow a gap in r²SCAN+rVV10 was typically 25 to 40% narrower than HSE06's, which may itself be too narrow."]}, "run_times": {"relaxation_and_ground_state": ["The learned potential PET-MAD, first guess at the structure, which DFT may not use (64 atoms): 68 s on 4 vCPUs (AMD EPYC).", "r²SCAN+rVV10 single point, 2 runs (64 atoms, 18 k-points, spin-polarised): 20 to 29 s each on 16 vCPUs (AMD EPYC).", "r²SCAN+rVV10 relaxation, 5 runs (64 atoms): from 14 s (18 k-points, 2 steps) to 42 s (18 k-points, 13 steps) on 16 vCPUs, summing to 2.2 min.", "r²SCAN+rVV10 single point with band energies, 3 runs (64 atoms, 18 k-points): from 14 s (bands at 30 k-points) to 32 s (bands at 55 k-points) on 16 vCPUs (AMD EPYC), summing to 74 s.", "Together these used 73 vCPU-minutes."]}}